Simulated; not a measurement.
{"formula": "C6H6AgN3O5", "space_group": "P-1", "property": "electric field gradients and quadrupole couplings", "method": {"name": "r²SCAN+rVV10", "program": "dft", "known_error": "In our tests on 74 crystals, 83 quadrupole couplings of various elements lay typically 10% from the measured ones, and within 25% four times in five, though small ones can be far off."}, "notes": ["The gradients are for atoms at rest. Vzz is the tensor's principal value of largest size. A coupling is the size of eQVzz/h, for the isotope's tabulated quadrupole moment Q (Stone, IAEA, INDC(NDS)-0833, 2021). A site's number counts its element's sites in the structure's order.", "Our tests had no ²H, and no ¹⁴N in a molecule. Where water or a CH₃, NH₃ or NH₄ group turns, a measured coupling is an average, and can be far smaller.", "The remaining notes are on the crystal's structure and ground state.", "r²SCAN+rVV10 puts Cu's and Ag's filled d levels too high, so such a compound's gap is typically 0.6 to 1.1 eV too narrow, and can close."], "caution": "Some of these results are doubtful; see the notes after them.", "structure": {"cell": {"a": 3.407, "b": 10.457, "c": 11.298, "alpha": 80.94, "beta": 86.51, "gamma": 85.05}, "sites": [["Ag", "2i", 0.0217, 0.415, 0.1082], ["C", "2i", 0.0357, 0.0238, 0.7062], ["C", "2i", 0.0888, 1.004, 0.1758], ["C", "2i", 0.2065, 0.7525, 0.3053], ["C", "2i", 0.2717, 0.9019, 0.1216], ["C", "2i", 0.3393, 0.7775, 0.1828], ["C", "2i", 0.4467, 0.3241, 0.8814], ["O", "2i", 0.1155, 0.3638, 0.3787], ["O", "2i", 0.3384, 0.2885, 0.989], ["O", "2i", 0.3862, 0.4366, 0.8217], ["O", "2i", 0.4294, 0.1762, 0.4378], ["O", "2i", 0.4552, 0.26, 0.2497], ["N", "2i", 0.0208, 0.8545, 0.3536], ["N", "2i", 0.2497, 0.6394, 0.3768], ["N", "2i", 0.3328, 0.2677, 0.3547], ["H", "2i", 0.0469, 0.1021, 0.1284], ["H", "2i", 0.1051, 0.1641, 0.5599], ["H", "2i", 0.1216, 0.63, 0.4612], ["H", "2i", 0.1908, 0.9535, 0.6557], ["H", "2i", 0.3505, 0.5608, 0.3383], ["H", "2i", 0.3689, 0.9161, 0.0279]], "relaxed_in": "r²SCAN+rVV10", "starting_structure": "a measured one from the Crystallography Open Database"}, "values": {"sites": {"Ag": {"Vzz_1e21_V_per_m2": -13.0, "asymmetry": 0.64}, "C1": {"Vzz_1e21_V_per_m2": -3.88, "asymmetry": 0.74}, "C2": {"Vzz_1e21_V_per_m2": 2.19, "asymmetry": 0.22}, "C3": {"Vzz_1e21_V_per_m2": -2.6, "asymmetry": 0.85}, "C4": {"Vzz_1e21_V_per_m2": 4.44, "asymmetry": 0.06}, "C5": {"Vzz_1e21_V_per_m2": -1.22, "asymmetry": 0.77}, "C6": {"Vzz_1e21_V_per_m2": 3.26, "asymmetry": 0.24}, "O1": {"Vzz_1e21_V_per_m2": 21.4, "asymmetry": 0.83, "isotope": "17O", "quadrupole_coupling_size_MHz": 13.2, "highest_NQR_line_MHz": 3.6}, "O2": {"Vzz_1e21_V_per_m2": -11.0, "asymmetry": 0.85, "isotope": "17O", "quadrupole_coupling_size_MHz": 6.83, "highest_NQR_line_MHz": 1.85}, "O3": {"Vzz_1e21_V_per_m2": -11.1, "asymmetry": 0.81, "isotope": "17O", "quadrupole_coupling_size_MHz": 6.9, "highest_NQR_line_MHz": 1.88}, "O4": {"Vzz_1e21_V_per_m2": 21.9, "asymmetry": 0.7, "isotope": "17O", "quadrupole_coupling_size_MHz": 13.6, "highest_NQR_line_MHz": 3.77}, "O5": {"Vzz_1e21_V_per_m2": 21.0, "asymmetry": 0.89, "isotope": "17O", "quadrupole_coupling_size_MHz": 13.0, "highest_NQR_line_MHz": 3.5}, "N1": {"Vzz_1e21_V_per_m2": 3.58, "asymmetry": 0.95, "Vzz_axis": "at 81° to the line to its nearest atom, an H", "isotope": "14N", "quadrupole_coupling_size_MHz": 1.77, "highest_NQR_line_MHz": 1.75}, "N2": {"Vzz_1e21_V_per_m2": -6.67, "asymmetry": 0.51, "Vzz_axis": "at 85° to the line to its nearest atom, an H", "isotope": "14N", "quadrupole_coupling_size_MHz": 3.3, "highest_NQR_line_MHz": 2.89}, "N3": {"Vzz_1e21_V_per_m2": 0.39, "asymmetry": 0.74, "Vzz_axis": "at 46° to its shortest bond (to O)", "isotope": "14N", "quadrupole_coupling_size_MHz": 0.195, "highest_NQR_line_MHz": 0.182}, "H1": {"Vzz_1e21_V_per_m2": 2.82, "asymmetry": 0.07, "isotope": "2H", "quadrupole_coupling_size_MHz": 0.195, "highest_NQR_line_MHz": 0.15}, "H2": {"Vzz_1e21_V_per_m2": 2.39, "asymmetry": 0.24, "isotope": "2H", "quadrupole_coupling_size_MHz": 0.165, "highest_NQR_line_MHz": 0.134}, "H3": {"Vzz_1e21_V_per_m2": 3.15, "asymmetry": 0.2, "isotope": "2H", "quadrupole_coupling_size_MHz": 0.218, "highest_NQR_line_MHz": 0.174}, "H4": {"Vzz_1e21_V_per_m2": 2.59, "asymmetry": 0.07, "isotope": "2H", "quadrupole_coupling_size_MHz": 0.179, "highest_NQR_line_MHz": 0.138}, "H5": {"Vzz_1e21_V_per_m2": 3.33, "asymmetry": 0.15, "isotope": "2H", "quadrupole_coupling_size_MHz": 0.23, "highest_NQR_line_MHz": 0.181}, "H6": {"Vzz_1e21_V_per_m2": 2.84, "asymmetry": 0.01, "isotope": "2H", "quadrupole_coupling_size_MHz": 0.196, "highest_NQR_line_MHz": 0.148}}}, "ground_state": {"method": "r²SCAN+rVV10", "program": "dft", "energy_above_hull_meV_per_atom": 344, "magnetic_order": "none"}, "notes_on_the_results": {"notes": ["By Löwdin's projections, N1's p orbital along the axis of Vzz holds 1.18 electrons, and the two across it 1.40 each on average; N2's p orbital along the axis of Vzz holds 1.62 electrons, and the two across it 1.29 each on average; N3's p orbital along the axis of Vzz holds 0.98 electrons, and the two across it 1.07 each on average. These counts move charge from anions to cations, so they compare only between sites with like neighbours, and to about 0.03 electron. In our tests such counts followed large changes of a gradient, but not always those of about 10%.", "Where the asymmetry is near 1, Vzz's sign and axis say little."]}, "run_times": {"this_property": ["r²SCAN+rVV10 single point with electric field gradients (42 atoms, 108 k-points): 23 s on 16 vCPUs (AMD EPYC).", "r²SCAN+rVV10 single point (42 atoms, 108 k-points): 33 s on 16 vCPUs (AMD EPYC).", "Together these used 15 vCPU-minutes."]}}